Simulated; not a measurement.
{"formula": "Mo6RuGa", "space_group": "Pm-3", "property": "magnetic moments under pressure", "method": {"name": "r²SCAN, from cells of slightly less and more volume with the shape and atoms relaxed, at 0 K", "program": "dft", "known_error": "In our tests of r²SCAN on three strongly magnetic metals, the net moment's fall with pressure was within 12% of the measured one in two of them, but three times too small in YFe₂, and in 29 crystals whose d ln m/d ln V was 1 or more, another meta-GGA found no magnetic order in half, and typically differed by a factor of two in the rest."}, "notes": ["The remaining notes are on the crystal's structure and ground state.", "r²SCAN can give a metal moments that are too large, or that the real one lacks, and can choose the wrong order."], "caution": "Some of these results are doubtful; see the notes after them.", "values": {"log_moment_slope_with_log_volume": 2.73, "hydrostatic_bulk_modulus_GPa": 259}, "structure": {"cell": {"a": 4.954}, "sites": [["Mo", "6f", 0.2514, 0, 0.5], ["Ru", "1a", 0, 0, 0], ["Ga", "1b", 0.5, 0.5, 0.5]], "relaxed_in": "r²SCAN", "starting_structure": "a calculated one, made by putting other elements into a structure from the Materials Project or the Crystallography Open Database and relaxing it with the learned potential PET-OMat"}, "ground_state": {"method": "r²SCAN", "program": "dft", "energy_above_hull_meV_per_atom": 80, "magnetic_order": "ferromagnetic"}, "notes_on_the_results": {"notes": ["With 2% less and more volume (steps of 0.02 in ln V), and the shape and atoms relaxed, in the same magnetic order, the pressure changes by +5.41 and −4.96 GPa, which is a bulk modulus of 259 GPa.", "The integral of the spin density's size, which is 0.14 μB per atom, changes by −5.93% when squeezed and by +4.99% when stretched, so d ln m/d ln V is 2.73. The net moment changes by −0.062 and +0.050 μB per formula unit.", "Its elastic constants didn't settle whether the structure is mechanically stable, and these results are for it with its symmetry kept.", "The remaining notes are on the crystal's structure and ground state.", "The ground state leaves out spin–orbit coupling, which is strong on Ru, and can change or remove the moments, and with them the order and any gap."]}, "run_times": {"this_property": ["r²SCAN relaxation in a fixed cell, 3 runs (8 atoms, 686 k-points, spin-polarised, 3 steps): 12 to 16 s each on 16 vCPUs, summing to 44 s."]}}